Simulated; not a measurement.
{"fragment": "SiH2OH", "formula": "SiH3O", "face": "hexagonal MoSi₂(10-11)", "about": "Part of a network of reactions for the thermal atomic layer deposition of MoSi2 on itself. The slab was cut from the crystal at rev-vdW-DF2's lattice (a = 4.612, c = 6.600 Å), and is 6.8 Å thick, with its lowest 45% of atoms held and Si outermost. In rev-vdW-DF2 it had the lowest surface energy, by only 0.7%, of 24 endings of 6 low-index faces that aren't polar, each in its smallest cell, at chemical potentials midway between those of the film's equilibria with its two neighbouring solids. In rev-vdW-DF2's tests of this slab with Cl, CO and an adatom, a finer k-mesh than the energies' moved an energy of adsorption by up to 0.02 eV (1.5%), a wider cell (where the site was the same) by 0.02 eV (1.3%), and more held layers by 0.03 eV (2.0%), where the percentages are of those energies' mean size. The solid MoSi2 of a cycle's reactions is the usual form, against which this one's static energy is +0.028 eV an atom in rev-vdW-DF2. The film is taken to be this form of the crystal, though it may grow in another, or be amorphous.", "method": "Plane-wave PAW DFT. rev-vdW-DF2 made the structures and vibrations, from starts that learned potentials proposed, and r²SCAN+rVV10, optB88-vdW and RPBE are single points on those structures. optB88-vdW is close kin to rev-vdW-DF2, so their agreement shows little, and RPBE has no dispersion, so it binds large fragments too weakly. A star marks what is adsorbed. Each fragment is alone in its cell on a clean face, where a film that grows is crowded and rough. Energies are electronic, with no zero-point energy unless they say so. The slab is Mo18Si42, with its lowest 27 atoms held, in a cell of 1.07 nm² by 22.5 Å, with a dipole correction. Its k-mesh is 2×2 shifted for structures and 3×3 for energies, which are extrapolated from a Gaussian smearing of 0.2 eV. Each energy had a search for lower electronic states. rev-vdW-DF2's also tested for a magnet, and the other methods have spin only where it found one. Free molecules and solids were relaxed in rev-vdW-DF2 too, in cells and meshes of their own, and each method has one cutoff for them and the slab. Atoms count as bonded within 1.22 times the sum of their covalent radii plus 0.1 Å, and hollows of different stacking aren't told apart. Wavenumbers are with the slab held still, so by the reduced mass the stretch of a bond to one of its atoms is too low, by up to about half where that atom is much the lighter.", "search": "The learned potential PET-MAD relaxed 40 starts, which were made by docking it at random sites. It then tried 16 changes to the lowest. Another learned potential relaxed 96 more starts. DFT relaxed 4 of the proposed structures.", "known_errors": ["Against 9 binding energies of H, O and small molecules on Ru, Rh and Ir, derived from measurements, the mean absolute error was 0.33 eV (29% of the mean size) in rev-vdW-DF2, 0.49 (43%) in r²SCAN+rVV10, 0.33 (29%) in optB88-vdW and 0.29 (25%) in RPBE. In rev-vdW-DF2, all of them were too strong. RPBE's error is mostly that of NH₃ and two alkanes, which it binds too weakly or not at all. In rev-vdW-DF2, 7 differences between them of over 0.2 eV (0.61 on average) were 25% off, and 100% had the right sign. So rev-vdW-DF2 missed our pass mark (0.2 eV and 25%, with differences under 50% off and 85% right in sign). Trends between faces are barely tested. No measured case had a halogen, a precursor or a large ligand, or was on Mo or a compound.", "A random 75 early fragments were searched again, about three times as hard and from another seed. In rev-vdW-DF2 that found a state over 0.1 eV lower (3% of a mean formation energy) in 6 of them, by at most 0.8 eV. The larger ones among them had had about 50 to 65 starts on PET-MAD, where later ones have 112."], "formation_energy_eV": {"reaction": "H2O(g) + SiH4(g) → SiH2OH* + 1.5 H2(g)", "rev-vdW-DF2": -1.87, "r²SCAN+rVV10": -2.07, "optB88-vdW": -1.75, "RPBE": -0.91, "range": "1.16 eV, 70% of their mean size (0.32 eV without RPBE)", "signs": "agree"}, "in_rev-vdW-DF2": {"bonded": "O to 1 Si; Si to 2 Mo and 2 Si; H to 1 Mo", "bonds_to_the_slab_Å": {"O1–Si(s)": [1.85], "Si3–Mo(s)": [2.47, 2.68], "Si3–Si(s)": [2.65, 2.81], "H5–Mo(s)": [1.92]}, "own_bonds_Å": {"O1–H2": 0.99, "O1–Si3": 1.86, "Si3–H4": 1.49, "Si3–H5": 1.67}, "bader_charge_e": -0.52, "bader_charges_e": {"O1": -1.46, "H2": 0.57, "Si3": 1.59, "H4": -0.63, "H5": -0.59}, "work_function_eV": {"clean": 5.07, "with_it": 4.64}, "d_band_centre_of_the_bonded_atoms_when_clean_eV": -0.19, "largest_move_of_a_slab_atom_Å": 1.04, "poses_and_their_eV_above_it_on_the_structures_mesh": [["O to 1 Si; Si to 2 Mo and 2 Si; H to 1 Mo", 0.0], ["O to 1 Si; Si to 1 Mo and 2 Si", 0.08], ["Si to 1 Mo and 1 Si; H to 1 Mo and 1 Si", 0.19]], "structure_Å": "O1 0.00 0.00 1.07; H2 -0.83 0.19 1.58; Si3 1.11 1.40 0.55; H4 1.68 1.69 1.89; H5 -0.08 2.56 0.48; Si(s) -0.30 -0.75 -0.59; Mo(s) 1.87 0.56 -1.65; Mo(s) 0.52 3.39 -1.15; Si(s) 3.02 2.86 -0.56"}, "doubts": ["Some of these results are doubtful; see the notes after them."], "notes_on_the_results": {"doubts": ["It moves an atom of the slab by 1.04 Å, so it doesn't simply lie on the face as that was cut.", "In DFT 1 of its 4 starts didn't stay whole, and the lowest of those became SiHOH* + H*, so this minimum may be a high and short-lived one, whose energy is no guide to how strongly the face binds it."]}, "run_times": ["a search for a fragment's poses with the learned potential PET-MAD (65 atoms): 213 s on 16 vCPUs (Intel Xeon).", "relaxations with a learned potential, and not DFT (65 atoms): 12 s on one shared H100.", "rev-vdW-DF2 relaxation of a slab, 5 runs (60 to 65 atoms): 35 to 164 s each on 16 vCPUs (Intel Xeon).", "rev-vdW-DF2 single point on a slab, with a search for lower electronic states, 4 runs (60 to 65 atoms): 17 to 398 s each on 16 vCPUs (AMD EPYC, Intel Xeon).", "r²SCAN+rVV10 single point on a slab, with a search for lower electronic states, 2 runs (60 to 65 atoms): 61 to 160 s each on 16 vCPUs (AMD EPYC, Intel Xeon).", "optB88-vdW single point on a slab, with a search for lower electronic states, 2 runs (60 to 65 atoms): 29 to 101 s each on 16 vCPUs (AMD EPYC, Intel Xeon).", "RPBE single point on a slab, with a search for lower electronic states, 2 runs (60 to 65 atoms): 19 to 34 s each on 16 vCPUs (AMD EPYC, Intel Xeon).", "rev-vdW-DF2 force constants of an adsorbate by finite differences in the DFT code (65 atoms): 312 s on 16 vCPUs (AMD EPYC)."]}